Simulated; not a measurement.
{"formula": "Ba3Mn2V4O14F2", "space_group": "C2/m", "property": "Bader charges", "method": {"name": "r²SCAN+U (U = 1.7 eV on Mn and 1 eV on V), with Bader's analysis of the density", "program": "our DFT code", "known_error": "In our tests on over 100 crystals, our DFT code's and VASP's mean charges of an element differed by 0.01 e in the median, and by about 0.3 e at most, in perchlorates, where our DFT code's match a calculation with all the electrons."}, "notes": ["Sites are numbered by element in the order of the structure's list, and are given only where an element's atoms differ by 0.05 e or more.", "A Bader charge is not an oxidation state: in a salt it's usually smaller, and in an alloy it also counts how the atoms share the space.", "Our own script averages the atoms' charges, and gives any maximum of the density on a bond between two like atoms of a non-metal or metalloid to those atoms.", "The remaining notes are on the crystal's structure and ground state.", "In our tests on oxides of divalent Mn or Ni, the gap in r²SCAN with a U was mostly too narrow, by up to 1.8 eV.", "r²SCAN+U can choose the wrong magnetic order, or give one to a crystal that really has none."], "values": {"mean_charges_e": {"Ba": 1.68, "Mn": 1.64, "V": 2.25, "O": -1.12, "F": -0.84}, "charges_of_unlike_sites_e": {"O1": -1.09, "O2": -1.13, "O3": -1.07, "O4": -1.14, "O5": -1.12}, "mean_basin_volumes_Å3": {"Ba": 22.9, "Mn": 10.9, "V": 7.4, "O": 15.5, "F": 13.6}}, "structure": {"cell": {"a": 14.394, "b": 5.51, "c": 9.628, "beta": 107.06}, "sites": [["Ba", "2a", 0, 0, 0], ["Ba", "4i", 0.3941, 0, 0.6359], ["Mn", "4i", 0.1003, 0, 0.6603], ["V", "4i", 0.2376, 0, 0.2795], ["V", "4i", 0.3699, 0, 0.0892], ["O", "4i", 0.1208, 0, 0.2778], ["O", "4i", 0.2457, 0, 0.0964], ["O", "4i", 0.3869, 0, 0.925], ["O", "8j", 0.0729, 0.256, 0.8151], ["O", "8j", 0.2074, 0.2516, 0.6293], ["F", "4h", 0, 0.231, 0.5]], "relaxed_in": "r²SCAN+U (U = 1.7 eV on Mn and 1 eV on V)", "starting_structure": "a calculated one from the Open Quantum Materials Database"}, "ground_state": {"method": "r²SCAN+U", "program": "our DFT code", "energy_above_hull_meV_per_atom": 0, "magnetic_order": "antiferromagnetic"}, "run_times": {"this_property": ["Our DFT code, r²SCAN+U single point with Bader charges (50 atoms, 64 k-points, spin-polarised): 2.6 min on 16 vCPUs (AMD EPYC)."]}}